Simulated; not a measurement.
{"formula": "Rb4ZnH6", "space_group": "Cm", "property": "Bader charges", "method": {"name": "r²SCAN, with Bader's analysis of the density", "program": "our DFT code", "known_error": "In our tests on over 100 crystals, our DFT code's and VASP's mean charges of an element differed by 0.01 e in the median, and by about 0.3 e at most, in perchlorates, where our DFT code's match a calculation with all the electrons."}, "notes": ["Sites are numbered by element in the order of the structure's list, and are given only where an element's atoms differ by 0.05 e or more.", "A Bader charge is not an oxidation state: in a salt it's usually smaller, and in an alloy it also counts how the atoms share the space.", "Our own script averages the atoms' charges, and gives any maximum of the density on a bond between two like atoms of a non-metal or metalloid to those atoms.", "The remaining notes are on the crystal's structure and ground state.", "The gap in r²SCAN is typically 20 to 30% too narrow, by our tests."], "values": {"mean_charges_e": {"Rb": 0.8, "Zn": 0.59, "H": -0.63}, "charges_of_unlike_sites_e": {"H1": -0.77, "H2": -0.77, "H3": -0.57, "H4": -0.57, "H5": -0.55}, "mean_basin_volumes_Å3": {"Rb": 31.1, "Zn": 16.9, "H": 17.5}}, "structure": {"cell": {"a": 12.063, "b": 5.874, "c": 8.271, "beta": 121.17}, "sites": [["Rb", "2a", 0, 0, 0], ["Rb", "2a", 0.2058, 0, 0.7104], ["Rb", "2a", 0.4184, 0, 0.4814], ["Rb", "2a", 0.7304, 0, 0.1119], ["Zn", "2a", 0.729, 0, 0.5053], ["H", "2a", 0.2538, 0, 0.0793], ["H", "2a", 0.4757, 0, 0.8593], ["H", "2a", 0.7257, 0, 0.7043], ["H", "2a", 0.8807, 0, 0.5491], ["H", "4b", 0.1561, 0.27, 0.3823]], "relaxed_in": "r²SCAN", "starting_structure": "a calculated one from the Alexandria database"}, "ground_state": {"method": "r²SCAN", "program": "our DFT code", "energy_above_hull_meV_per_atom": 55, "magnetic_order": "none"}, "notes_on_the_results": {"notes": ["The remaining notes are on the crystal's structure and ground state.", "The crystal's relaxation began in space group Cc with 22 atoms in the primitive cell, and ended within 0.03 Å of the higher symmetry of space group Cm."]}, "run_times": {"this_property": ["Our DFT code, r²SCAN single point with Bader charges (11 atoms, 180 k-points): 36 s on 4 vCPUs (Intel Xeon)."]}}